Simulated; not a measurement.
{"formula": "Tl2TcBr5Cl", "space_group": "I4mm", "property": "magnetic ground state among collinear orders", "method": {"name": "r²SCAN+rVV10", "program": "dft", "known_error": "On insulators without a U in our tests, it told rightly whether a magnet has a net moment or is an antiferromagnet in 124 of 135, missed measured ordered moments by 0.4 μB on average, and gave an order to 9 of 22 that really have none. Its competing phases and elements may have used any of our builds. Put on one zero, their energies agreed within 0.13 meV per atom in nine of ten, but about one magnetic run in fifty ended in another state."}, "notes": ["The moments are spins alone, and a site's is that within a sphere whose radius is about 0.4 of its atom's shortest bond. That holds only a third to three quarters of a 4d or 5d ion's spin.", "A label such as Br1 counts that element's sites, in the structure's order.", "The values with spin–orbit coupling rest on a further run, with no atom moved and the spins started along c. All the others leave it out.", "Without a U, the gap in r²SCAN+rVV10 of a compound with moments on an open d shell can be several times too narrow."], "caution": "Some of these results are doubtful; see the notes after them.", "structure": {"cell": {"a": 7.239, "c": 9.978}, "sites": [["Tl", "4b", 0, 0.5, 0], ["Tc", "2a", 0, 0, 0.2525], ["Br", "2a", 0, 0, 0.0025], ["Br", "8c", 0.2451, 0.2451, 0.2505], ["Cl", "2a", 0, 0, 0.4886]], "relaxed_in": "r²SCAN+rVV10", "starting_structure": "a calculated one from the Alexandria database"}, "values": {"magnetic_order": "antiferromagnetic", "kind_of_order_is_decided_in_this_method": true, "net_moment_μB_per_formula_unit": 0.0, "site_moments_μB": {"Tc": [2.04, -2.04], "Br1": [0.03, -0.03], "Cl": [0.05, -0.05]}, "with_spin_orbit": {"sizes_of_spin_moments_μB": {"Tc": 2.03}}, "without_it_on_the_same_k_points": {"sizes_of_spin_moments_μB": {"Tc": 2.04}}, "list_of_orders": [{"order": "the ground state's order (spins opposed in all of the Tc–Tc pairs at 7.16 Å and none at 7.24 Å)", "energy_meV_per_magnetic_atom": -16.7}, {"order": "spins opposed in half of the Tc–Tc pairs at 7.16 Å and all at 7.24 Å", "energy_meV_per_magnetic_atom": -16.6}, {"order": "spins opposed in half of the Tc–Tc pairs at 7.16 Å and half at 7.24 Å", "energy_meV_per_magnetic_atom": -12.6}, {"order": "parallel spins", "energy_meV_per_magnetic_atom": 0}]}, "ground_state": {"method": "r²SCAN+rVV10", "program": "dft", "energy_above_hull_meV_per_atom": 2}, "notes_on_the_results": {"notes": ["By their coarse meshes of k-points, the list's energies can be several meV off.", "Spins are opposed in all of the Tc–Tc pairs at 7.15 Å and in none at 7.24 Å. The spins form alternating (001) layers, 5.0 Å apart. With its spins parallel, the net moment is 3.00 μB per formula unit, which counts the spin outside the spheres too.", "This is the lowest state found from five collinear starts. The list's distances and energies, per Tc, are from rougher runs with fewer k-points, on the structure relaxed from parallel spins. With the two compared states relaxed and with the full k-points, this state lies 16.7 meV per Tc below parallel spins. The list leaves out the state without moments, which lies at +1397."]}}